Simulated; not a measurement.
{"formula": "Ag3AsO4", "space_group": "P-43n", "property": "band gap under pressure", "method": {"name": "r²SCAN, from cells of slightly less and more volume with the shape and atoms relaxed, at 0 K", "program": "dft", "known_error": "In our tests of r²SCAN on nine mostly stiff crystals without moments, the gap's dE/d ln V was on average 1.0 eV from the measured one and its dE/dP 7 meV per GPa, though a soft crystal's error per GPa can be many times that."}, "notes": ["The remaining notes are on the crystal's structure and ground state.", "A real form can lie above another if it is made at high pressure or temperature. DFT can also misrank two forms, as r²SCAN puts rutile above anatase, and hcp Co above bcc.", "r²SCAN puts Cu's and Ag's filled d levels too high, so such a compound's gap is typically 0.8 to 1.5 eV too narrow, and can close."], "caution": "Some of these results are doubtful; see the notes after them.", "structure": {"cell": {"a": 6.139}, "sites": [["Ag", "6c", 0.25, 0.5, 0], ["As", "2a", 0, 0, 0], ["O", "8e", 0.1601, 0.1601, 0.1601]], "relaxed_in": "r²SCAN", "starting_structure": "a calculated one from the Materials Project"}, "values": {"gap_slope_with_pressure_meV_per_GPa": -12.0, "gap_slope_with_log_volume_eV": 1.04, "least_direct_gap_slope_with_log_volume_eV": 0.95, "hydrostatic_bulk_modulus_GPa": 86.4}, "ground_state": {"method": "r²SCAN", "program": "dft", "energy_above_hull_meV_per_atom": 9, "band_gap_eV": 0.09, "magnetic_order": "none"}, "notes_on_the_results": {"notes": ["With 1% less and more volume (steps of 0.01 in ln V), and the shape and atoms relaxed, the pressure changes by +0.90 and −0.83 GPa, which is a bulk modulus of 86.4 GPa.", "The r²SCAN gap changes by −10 meV when squeezed and by +11 meV when stretched, so dE/d ln V is 1.04 eV and dE/dP is −12.0 meV per GPa.", "The least direct gap changes by −9 meV when squeezed and by +10 meV when stretched, so its dE/d ln V is 0.95 eV and its dE/dP is −11.0 meV per GPa.", "Its elastic constants didn't settle whether the structure is mechanically stable, and these results are for it with its symmetry kept.", "A slope of under 1 eV in the volume is within the method's error, so even its sign is unsure.", "The remaining notes are on the crystal's structure and ground state.", "The crystal lies 9 meV per atom above another structure of this formula, one built by analogy with a form of Ag₃VO₄, in space group C2/c."]}, "run_times": {"this_property": ["r²SCAN relaxation in a fixed cell, 3 runs (16 atoms, 500 k-points): from 12 s (2 steps) to 16 s (3 steps) on 16 vCPUs (AMD EPYC), summing to 43 s.", "r²SCAN single point with band energies, 6 runs (16 atoms, 256 k-points): from 8 s (bands at 44 k-points) to 17 s (bands at 72 k-points) on 16 vCPUs, summing to 69 s.", "Together these used 30 vCPU-minutes."]}}